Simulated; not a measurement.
{"formula": "CuRh2S4", "space_group": "Fd-3m", "property": "relaxed structure and ground state", "method": {"name": "rVV10", "program": "VASP 6.6.1", "in_general": "The crystal is relaxed with density functional theory in VASP, a plane-wave PAW code, using rVV10, a nonlocal van der Waals functional, with spin. DFT starts from a learned potential's guess (PET-MAD or PET-OMat) where that lies near the starting structure, and from the starting structure too where the guess goes far. A few collinear magnetic orders are tried wherever a moment survives, and the relaxation keeps the starting symmetry unless such an order lowers it. All this is at 0 K, for perfectly ordered crystals, without zero-point energy, spin–orbit coupling or a Hubbard U. VASP gives the energies, forces and stresses, and our own optimiser moves the atoms and the cell, with the stress corrected for the finite cutoff."}, "structure": {"origin_choice": 2, "cell": {"a": 9.946}, "sites": [["Cu", "8a", 0.125, 0.125, 0.125], ["Rh", "16d", 0.5, 0.5, 0.5], ["S", "32e", 0.2588, 0.2588, 0.2588]], "relaxed_in": "rVV10", "starting_structure": "a measured one from the Crystallography Open Database", "before_relaxation": {"space_group": "Fd-3m", "origin_choice": 2, "cell": {"a": 9.791}, "sites": [["Cu", "8a", 0.125, 0.125, 0.125], ["Rh", "16d", 0.5, 0.5, 0.5], ["S", "32e", 0.259, 0.259, 0.259]]}}, "values": {"volume_Å3_per_atom": 17.57, "density_g_per_cm3": 5.37, "formation_energy_eV_per_atom": -0.482, "band_gap_eV": 0.0, "magnetic_order": "none"}, "measured": ["Measured at an unlisted temperature: a = 9.791 Å (Riedel et al., Journal of Solid State Chemistry, 1981; COD 9012150). The relaxed volume is 4.8% larger. In the measured cell, the relaxed fractional coordinates put every atom within 0.01 Å of its measured place."], "notes_on_the_results": {"notes": ["Relaxed CuRh₂S₄: space group Fd-3m, 14 atoms in the primitive cell, 17.57 Å³ per atom, 5.37 g/cm³", "Neighbours: Cu has 4 S at 2.31 Å [CuS₄ tetrahedron]. Rh has 6 S at 2.40 Å [RhS₆ octahedron, angles 86 to 94°]. S has 1 Cu at 2.31 Å and 3 Rh at 2.40 Å. The shortest Rh–Rh distance is 3.52 Å.", "Formation energy: −0.482 eV per atom, from fcc Cu (space group Fm-3m), fcc Rh (space group Fm-3m) and orthorhombic S₈ (space group Fddd).", "Magnetism: no moments. No lower state came from starting with parallel or opposed spins.", "Band gap (rVV10): none, so it is a metal. The density of states at the Fermi level, averaged over about 0.1 eV, is 0.80 per eV per atom."]}, "run_times": {"this_calculation": ["VASP, rVV10 single point, 6 runs (14 atoms): from 43 s (5×5×5 k-mesh, light settings) to 2.7 min (5×5×5 k-mesh, spin-polarised, light settings) on 16 vCPUs, summing to 8.9 min.", "VASP, rVV10 single point, 2 runs (28 atoms, 64 k-points, spin-polarised, light settings): 3.8 to 4.9 min each on 32 vCPUs.", "The learned potential PET-OMat, finite-difference Hessian to precondition DFT's relaxation (14 atoms): 8 s on 4 vCPUs (Intel Xeon).", "VASP, rVV10 relaxation (14 atoms, 5×5×5 k-mesh, 3 steps): 3.1 min on 16 vCPUs (AMD EPYC).", "VASP, rVV10 single point with band energies (14 atoms, 6×6×6 k-mesh, bands at 32 k-points): 2.5 min on 16 vCPUs (AMD EPYC).", "Together these used 8.5 vCPU-hours."]}}